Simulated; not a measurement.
{"formula": "KLiTeI6", "space_group": "P312", "property": "refractive index and optical absorption", "method": {"name": "r²SCAN with spin–orbit coupling, by independent particles, with the shift that would give HSE06's gap without the coupling, and without excitons, local fields or phonons", "program": "dft", "known_error": "In our tests it missed 15 measured gaps of compounds of Tl, Pb or Bi by 0.4 eV on average, mostly too low, and eight refractive indices were 4% too high."}, "notes": ["Each transition is smeared by 0.1 eV, which limits how well an onset is placed.", "The onsets share the error of HSE06's gap. In our tests on 150 semiconductors to which it gave 1 to 4 eV, HSE06 missed the measured gap by 0.3 eV on average, and was up to about 1 eV too narrow in ionic ones.", "The remaining notes are on the crystal's structure and ground state.", "The gap of a halide in r²SCAN+rVV10 is typically 25 to 35% too narrow, by our tests.", "With spin–orbit coupling a gap in r²SCAN+rVV10 is usually too narrow, so it needn't be nearer the real one than the gap without."], "caution": "Some of these results are doubtful; see the notes after them.", "structure": {"cell": {"a": 7.582, "c": 7.431}, "sites": [["K", "1a", 0, 0, 0], ["Li", "1d", "1/3", "2/3", 0.5], ["Te", "1f", "2/3", "1/3", 0.5], ["I", "6l", 0.0018, 0.3693, 0.7301]], "relaxed_in": "r²SCAN+rVV10", "starting_structure": "a calculated one from the Alexandria database"}, "values": {"refractive_index_at_long_wavelengths": 2.49, "electronic_permittivity": 6.19, "refractive_index_at_589_nm": 3.35, "refractive_index_at_589_nm_by_polarisation": {"across c": 3.48, "along c": 3.07}, "birefringence_at_long_wavelengths": 0.091, "birefringence_at_589_nm": 0.406, "abbe_number": null, "onset_of_direct_absorption_at_1_per_μm_eV": 2.1, "onset_above_band_gap_eV": 0.03, "onset_of_direct_absorption_at_10_per_μm_eV": 2.24, "direct_absorption_at_589_nm_per_μm": 2.1, "efficiency_of_an_ideal_solar_cell_0.5_μm_thick_by_direct_absorption_percent": 20.2}, "ground_state": {"method": "r²SCAN+rVV10", "program": "dft", "energy_above_hull_meV_per_atom": 55, "magnetic_order": "none"}, "notes_on_the_results": {"notes": ["Every transition is moved up by 0.42 eV, which without the coupling would make the least direct gap 2.50 eV, as in HSE06. The coupling narrows r²SCAN's least direct gap by 0.40 eV, to 1.68 eV, which the shift makes 2.10 eV. It narrows r²SCAN's band gap by 0.41 eV, and the same change turns the 2.48 eV in HSE06 into 2.08 eV.", "The absorption at 589 nm is rough: near that height above the edge, a sum on this k-mesh without the coupling is up to 80% off the converged absorption. The absorption that is given below without the coupling is the converged one.", "The polarisations' onsets lie close together: their spread, from where one reaches 1 per μm to where all do, is 0.01 eV.", "Up to 9 eV, the mean ε₂, smoothed by 0.1 eV, has peaks of 8.7 at 3.0 eV, 8.9 at 3.6 eV, 1.2 at 5.2 eV and 6.2 at 7.9 eV.", "Light of 589 nm lies above the direct gap, so the index there is the real part of a complex one, which we haven't tested and which can change fast with the wavelength. The mean index rises by 0.0394 from 656 to 486 nm, for an Abbe number of 59.8, which doesn't count, since the crystal absorbs at or near those wavelengths.", "Sunlight (AM1.5G) offers 13.0 mA/cm² above the band gap of 2.08 eV, of which a film 500 nm thick on a mirror, with no reflection at its front, absorbs 12.4. With only the radiative loss of a perfect absorber with that gap, a film's efficiency would be 20.2%.", "Without the coupling, by the same functional and shift, absorption would reach 1 per μm at 2.50 eV, which is 0.02 eV above its band gap of 2.48 eV; the index at 589 nm would be 2.93; a film's efficiency would be 12.4%."]}, "run_times": {"this_property": ["r²SCAN single point, 2 runs (9 atoms): 10 s (3×3×3 k-mesh) and 24 s (5×5×5 k-mesh) on 4 vCPUs (Intel Xeon).", "r²SCAN single point with band energies, 3 runs (9 atoms, 3×3×3 k-mesh): from 27 s (bands at 25 k-points) to 35 s (bands at 40 k-points) on 4 vCPUs (Intel Xeon), summing to 92 s.", "HSE06 single point with band energies (9 atoms, 3×3×3 k-mesh, bands at 7 k-points): 39 s on 16 vCPUs (Intel Xeon).", "r²SCAN+SOC single point with band energies (9 atoms, 3×3×3 k-mesh, with a search for the band edges over many further k-points): 38 s on 16 vCPUs (Intel Xeon).", "r²SCAN+SOC single point with independent-particle optics (9 atoms, 4×4×4 k-mesh, 16×16×16 k-mesh for the optics, 254 bands): 21 min on 16 vCPUs (Intel Xeon).", "r²SCAN single point with independent-particle optics (9 atoms, 4×4×4 k-mesh, 16×16×16 k-mesh for the optics, 127 bands): 4.8 min on 16 vCPUs (Intel Xeon).", "r²SCAN single point with independent-particle optics (9 atoms, 4×4×4 k-mesh, 127 bands, k·p interpolation between the k-points): 74 s on 4 vCPUs (Intel Xeon).", "Together these used 7.4 vCPU-hours."]}}